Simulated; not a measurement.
{"formula": "Sr2In2O5", "space_group": "Ima2", "property": "vacancy", "of": {"defect": "Sr vacancy", "charge": 0}, "method": {"name": "r²SCAN supercell, relaxed in a fixed cell", "program": "dft", "known_error": "In 25 pure metals the vacancy's energy was 0.3 eV from the measured one on average and up to 1.1 eV off, and five vacancies other than O's in compounds with a gap were 0.2 to 1.1 eV too low; no alloy or metallic compound was checked, and of magnetic compounds only two oxides, whose O vacancies were 0.3 and 0.9 eV too high."}, "notes": ["It is in a supercell of 90 atoms that repeats every 12.2 Å.", "In the compound the chemical potential of Sr is at most its element's, and wherever it is lower, the vacancy costs less by as much.", "Only the neutral defect was calculated, though in a crystal with a gap a charged one may cost less.", "The remaining notes are on the crystal's structure and ground state.", "The gap of an oxide of Zn, Cd, In or tetravalent Sn in r²SCAN is often half the real one."], "caution": "Some of these results are doubtful; see the notes after them.", "values": {"formation_energy_with_its_atom_put_in_its_element_eV": 7.58, "the_same_with_no_atom_moved_eV": 9.41, "element_as": "fcc Sr (space group Fm-3m, ferromagnetic in r²SCAN, unlike the real metal; the moments lower that metal by about 8 meV per Sr atom)", "change_of_net_moment_muB": null}, "structure": {"cell": {"a": 15.862, "b": 6.066, "c": 5.837}, "sites": [["Sr", "8c", 0.107, 0.025, 0], ["In", "4a", 0, 0, 0.4866], ["In", "4b", 0.25, 0.5634, 0.028], ["O", "4b", 0.25, 0.6178, 0.3858], ["O", "8c", 0.0161, 0.7442, 0.2403], ["O", "8c", 0.1385, 0.0782, 0.4436]], "relaxed_in": "r²SCAN", "starting_structure": "a measured one from the Crystallography Open Database"}, "ground_state": {"method": "r²SCAN", "program": "dft", "energy_above_hull_meV_per_atom": 46, "magnetic_order": "none"}, "notes_on_the_results": {"notes": ["Relaxing moves the nearest atoms: 7 O by 0.12 to 0.53 Å outwards. The only distance that shortens by 0.4 Å or more, to under 3.6 Å, is O–Sr, from 3.30 to 2.67 Å.", "It has no moment. A state with 1.0 μB lies 0.03 eV lower in this cell. It was set aside, since it lies higher once each has its estimated correction for band filling. That estimate is rough for such a vacancy, so its moment is unsure. The crystal's gap in r²SCAN is 1.47 eV, and the vacancy leaves 2.0 holes in the valence band or near it. Electrons or holes crowd the band of so small a cell, and an estimate of that, 0.97 eV, has been taken off the energy. Even so, the vacancy's energy can lie 0.5 eV from a lone one's.", "Many real oxides, nitrides and halides trap a hole on one or two anions beside a cation's vacancy, and a functional without exact exchange tends to spread it. So such a vacancy's empty levels may lie much deeper in the gap, and nothing here shows that it is a shallow acceptor.", "A learned potential (PET-OMat) gave DFT its first guess, and found no other low minimum by pushing the atoms around this vacancy. From the undistorted crystal, DFT reached the same energy. Four further starting structures for DFT had a new bond between two of the vacancy's anions. Those gave no clearly lower form. Also relaxed: the same site from a starting structure with bonded anions, 1.71 eV higher (its largest move is O's 1.52 Å and its shortest new contact is O–O at 1.53 Å); the same site from a starting structure with bonded anions, 2.01 eV higher (its largest move is O's 1.42 Å and its shortest new contact is O–O at 1.54 Å); the same site from a starting structure with bonded anions, 2.11 eV higher (its largest move is O's 2.06 Å and its shortest new contact is O–O at 1.50 Å); the same site from a starting structure with bonded anions, 2.19 eV higher."]}, "run_times": {"this_property": ["The learned potential PET-OMat, relaxations of a supercell with a vacancy (89 atoms, 1 defect position): 46 s on 16 vCPUs (Intel Xeon).", "r²SCAN relaxation in a fixed cell, 9 runs (4 k-points): from 32 s (90 atoms, 5 steps) to 88 s (89 atoms, 13 steps) on 16 vCPUs (AMD EPYC), summing to 8.6 min.", "r²SCAN single point, 14 runs (89 atoms): from 24 s (4 k-points) to 76 s (16 k-points) on 16 vCPUs, summing to 11 min.", "r²SCAN single point, 2 runs (18 atoms): 15 s (20 k-points) and 30 s (80 k-points) on 4 vCPUs (AMD EPYC).", "Together these used 5.4 vCPU-hours.", "Its runs, timed or not, include those on the perfect crystal, but not any shared ones behind its element's energy."]}}